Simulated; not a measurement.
{"formula": "Ag2ZnSiS4", "space_group": "Pmn2_1", "property": "lattice thermal conductivity", "of": {"temperature_K": 300}, "method": {"name": "the phonons' Boltzmann equation with three-phonon, four-phonon and isotope scattering, and wave-like tunnelling between branches, on forces from r²SCAN", "program": "The DFT code, phono3py 4.13 and FourPhonon 1.3, with our own scripts for the force constants", "known_error": "In our test of r²SCAN near 300 K on 7 crystals with such strongly damped phonons, it was typically a factor of 1.4 from the measured value, and mostly too low."}, "notes": ["The crystal is taken as perfectly ordered, and any mixing of its elements on one kind of site, as in a solid solution, would usually lower the conductivity, and greatly if their masses differ widely.", "The conductivity is a mean over directions, for the perfect lattice as it is at 0 K, whether or not that survives to this temperature.", "The force constants were fitted to the forces in 86 randomly displaced supercells, with Born charges found by perturbation theory with r²SCAN.", "The strongest bonds set the cubic forces' share, which says little of a loosely held atom.", "The carriers' medians are weighted by the heat that each mode carries, and that of the free path needn't be the product of the other two. These medians follow whichever modes still carry the heat, so more scattering can raise them.", "Branches are counted from the lowest at each wavevector.", "The phonons' mesh has 441 wavevectors, and a listed mode's share of the heat is that of all its equivalent wavevectors together. The modes nearest Γ also stand for the longer waves that the mesh misses, so their shares, and those of the lowest frequencies, depend on the mesh. The four-phonon rates are sampled at random, so the lifetime and share of a mode that is scattered mostly that way can be far off.", "Tunnelling between branches is in the conductivity, and is left out of the shares of the heat and of the medians.", "The grains' walls are taken to scatter every phonon. The values by axis within one grain have the bulk crystal's tunnelling.", "Wavevectors q are in the reciprocal axes of the conventional cell.", "The remaining notes are on the crystal's structure and ground state.", "r²SCAN puts Cu's and Ag's filled d levels too high, so such a compound's gap is typically 0.6 to 1.1 eV too narrow, and can close."], "caution": "Some of these results are doubtful; see the notes after them.", "structure": {"cell": {"a": 7.321, "b": 7.045, "c": 6.444}, "sites": [["Ag", "4b", 0.2395, 0.1662, 0], ["Zn", "2a", 0, 0.3614, 0.4809], ["Si", "2a", 0, 0.6637, 0.9849], ["S", "2a", 0, 0.3909, 0.8452], ["S", "2a", 0, 0.6522, 0.3152], ["S", "4b", 0.2387, 0.8196, 0.8904]], "relaxed_in": "r²SCAN", "starting_structure": "a calculated one from the Open Quantum Materials Database"}, "values": {"conductivity_W_per_m_K": 0.99, "conductivity_by_axis_W_per_m_K": {"a": 1.3, "b": 0.68, "c": 0.97}, "isotopically_pure_conductivity_W_per_m_K": 1.0, "conductivity_in_100_nm_grains_W_per_m_K": 0.72, "conductivity_by_axis_within_one_100_nm_grain_W_per_m_K": {"a": 0.94, "b": 0.51, "c": 0.7}, "frequency_below_which_heat_is_carried_in_100_nm_grains_cm-1": {"50%": 35, "90%": 120}, "percent_of_heat_by_the_lowest_three_branches_in_100_nm_grains": 53, "lattice_thermal_diffusivity_mm2_per_s": 0.56, "isochoric_heat_capacity_MJ_per_m3_K": 1.77, "heat_carriers": {"median_free_path_nm": 29, "median_speed_km_per_s": 1.8, "median_lifetime_ps": 14, "percent_of_heat_capacity_that_carries_half_the_heat": 0.37}, "frequency_below_which_heat_is_carried_cm-1": {"50%": 27, "90%": 99}, "percent_of_heat_by_frequency_cm-1": {"0 to 20": 36, "20 to 40": 33, "40 to 60": 7, "60 to 80": 5, "80 to 100": 9, "100 to 120": 3, "120 to 140": 1, "140 to 160": 0, "160 to 180": 1, "180 to 200": 1, "over 200": 5}, "percent_of_heat_by_branch": {"1": 30, "2": 28, "3": 9, "4": 3, "5": 2, "6": 1, "7 to 48": 27}, "modes_that_carry_the_most_heat": [{"branch": 1, "at": "q = (1/7, 0, 0)", "equivalent_wavevectors": 2, "frequency_cm-1": 13, "speed_km_per_s": 2.1, "lifetime_ps": 120, "percent_of_heat": 6.4}, {"branch": 2, "at": "q = (1/7, 0, 0)", "equivalent_wavevectors": 2, "frequency_cm-1": 13, "speed_km_per_s": 2.0, "lifetime_ps": 120, "percent_of_heat": 6.2}, {"branch": 2, "at": "q = (0, 0, 1/9)", "equivalent_wavevectors": 2, "frequency_cm-1": 11, "speed_km_per_s": 1.8, "lifetime_ps": 130, "percent_of_heat": 4.8}, {"branch": 3, "at": "q = (0, 0, 1/9)", "equivalent_wavevectors": 2, "frequency_cm-1": 30, "speed_km_per_s": 4.6, "lifetime_ps": 14, "percent_of_heat": 3.3}, {"branch": 1, "at": "q = (0, 1/7, 1/9)", "equivalent_wavevectors": 4, "frequency_cm-1": 16, "speed_km_per_s": 1.7, "lifetime_ps": 50, "percent_of_heat": 3.1}, {"branch": 2, "at": "q = (0, 1/7, 1/9)", "equivalent_wavevectors": 4, "frequency_cm-1": 19, "speed_km_per_s": 2.2, "lifetime_ps": 29, "percent_of_heat": 3.1}, {"branch": 1, "at": "q = (0, 1/7, 0)", "equivalent_wavevectors": 2, "frequency_cm-1": 12, "speed_km_per_s": 1.7, "lifetime_ps": 77, "percent_of_heat": 3.0}, {"branch": 1, "at": "q = (1/7, 0, 1/9)", "equivalent_wavevectors": 4, "frequency_cm-1": 15, "speed_km_per_s": 2.0, "lifetime_ps": 35, "percent_of_heat": 2.8}], "heat_capacity_weighted_anharmonic_linewidth_percent_of_frequency": 4.2, "cubic_forces_at_classical_thermal_displacements_percent_of_harmonic": 21, "four_phonon_percent_of_heat_carrying_phonons_scattering": 28, "tunnelling_percent_of_conductivity": 14}, "ground_state": {"method": "r²SCAN", "program": "dft", "energy_above_hull_meV_per_atom": 14, "magnetic_order": "none"}, "notes_on_the_results": {"notes": ["The conductivity would be 47% higher without four-phonon scattering, and unchanged in the relaxation-time approximation.", "Our own correction for the longest sound waves, which phono3py's mesh samples poorly, gives 17% of the conductivity.", "Tunnelling isn't calculated again for the mean values without four-phonon scattering, with one isotope of each element and in grains, but is held at 0.14 W/(m K).", "By the fitted force constants, the lowest optical mode at Γ is 35 cm⁻¹, moving the atoms mostly along a, with 90% of its kinetic energy on Ag and 10% on S; and the lowest mode of the waves that double the cell, at q = (0, 1/2, 0), is 28 cm⁻¹, moving the atoms mostly along a, with 64% of its kinetic energy on Ag, 21% on S and 11% on Zn. Under 40 cm⁻¹ the fit can be off by tens of cm⁻¹, and can hide a weak instability.", "At 300 K its phonons are strongly damped. Heat then also shifts their frequencies, which is left out, and can change the value by a third or more.", "A separate calculation of its harmonic spectrum, by frozen waves, found no imaginary mode at its own wavevectors.", "The remaining notes are on the crystal's structure and ground state.", "The crystal lies 14 meV per atom above another structure of this formula, one from the Materials Project in space group Pc."]}, "run_times": {"this_property": ["Drawing of randomly displaced supercells: 2 s on 4 vCPUs (Intel Xeon).", "r²SCAN single point, 90 runs: from 10 s (64 atoms, 4 k-points) to 40 s (80 atoms, 12 k-points) on 16 vCPUs (AMD EPYC), summing to 32 min.", "r²SCAN DFPT permittivity and Born charges with their ground state (16 atoms, 48 k-points, 150-point k-mesh for the density and further k-points of its own for the field's response): 85 s on 16 vCPUs (AMD EPYC).", "phono3py and FourPhonon, phonon Boltzmann transport with three-phonon scattering and randomly sampled four-phonon processes, after a fit of force constants to given forces (16 atoms, 441 three-phonon q-points): 4.0 min on 16 vCPUs (AMD EPYC).", "Together these used 9.8 vCPU-hours."]}}